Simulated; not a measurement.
{"material": "amorphous Ti₀.₆Si₀.₄O₁.₇₁N₀.₁₉ on 4H-SiC", "family": "amorphous insulators on GaN and silicon carbide", "design": {"channel": "4H-SiC", "host": "Ti", "guest": "Si", "share": 0.4, "nitrogen": 0.1}, "what": "one cell of amorphous Ti₀.₆Si₀.₄O₁.₇₁N₀.₁₉", "formula": "Ti23N8O64Si15", "method": "Quenched from the melt with the learned potential PET-MAD, which also gave the vibrations, and relaxed with its cell in r²SCAN (our DFT code). The gap with vibrations is from one snapshot, so its difference from the gap at rest is noisy. A gap is at Γ. It passes over one filled level for every 20 anions, and up to as many empty ones that are spread over fewer than ten atoms. The optical permittivity is from r²SCAN in VASP.", "check_against_measurements": {"summary": "Barriers for holes were compared with 18 photoemission values from three groups, mostly of simple oxides on GaN. A change of insulator within one group's values was 0.63 eV off, against 1.03 eV for predicting no change, but among the metal oxides alone it was hardly better than predicting no change. Barriers for electrons failed the same check (1.6 eV off, no better than no change), and oxynitrides, the interface's own dipole and the other properties are unchecked.", "properties": {"barrier for holes": {"bar": "missed, with an error in a change of 0.63 eV, where 0.5 was allowed and predicting no change gives 1.03", "least_change_taken_as_resolved": "0.65 eV"}}, "failed": {"barrier for electrons": "an error in a change of 1.63 eV, against a bar of 0.50 and 1.60 for predicting no change"}}, "known_limit": "Against 12 measured cases on GaN and SiC, ten of this method's conduction edges were within about 0.8 eV, as often high as low. MgO's was about 3 eV too low, and that of an oxide of Al and Ti 1.5 eV too high. So a change in the barrier for electrons between insulators was no better than predicting none.", "caveats": ["By our own rule, a cell is partly crystallised if its cations' strongest Bragg peak is over half a perfect crystal's. Glassy ones have 0.15 to 0.4 of it, and some lie between.", "The hybrid's gaps of these glasses can miss those of real films by about 2 eV either way. Silica's is 9.9 eV against a measured 8.9 (Afanas'ev and Stesmans, 2000), and MgO's barriers on GaN are 2.3 eV for holes and 0.1 for electrons, against a measured 1.2 and 2.8 (Supardan and colleagues, 2019)."], "quench_ps": 13.8, "partly_crystallised": false, "density_g_cm3": 2.926, "optical_permittivity_zz": 3.799, "gap_ev": {"r2scan": 2.966, "hse06": 4.056, "dielectric_dependent_pbe0": 4.945, "dielectric_dependent_pbe0_with_vibrations": 4.789}, "cations": {"Si": {"anions_around": 4.0, "median_bond_angstrom": 1.633}, "Ti": {"anions_around": 5.0, "median_bond_angstrom": 1.902}}, "largest_force_left_ev_angstrom": 0.035, "structure_from_learned_potential": {"lattice_angstrom": [[11.732, 0.0, 0.0], [0.0, 11.732, 0.0], [0.0, 0.0, 11.732]], "sites_fractional": [["O", 0.4905, 0.2387, 0.4206], ["Si", 0.1723, 0.7274, 0.2972], ["O", 0.1016, 0.2522, 0.44], ["N", 0.2435, 0.8542, 0.3145], ["Si", 0.102, 0.1226, 0.392], ["O", 0.4526, 0.6005, 0.1836], ["Si", 0.7144, 0.5311, 0.7687], ["O", 0.6879, 0.0253, 0.3016], ["O", 0.4047, 0.5335, 0.5472], ["Ti", 0.4095, 0.3087, 0.3008], ["O", 0.0681, 0.6985, 0.3851], ["Ti", 0.485, 0.3888, 0.5212], ["O", 0.9653, 0.4126, 0.7452], ["Ti", 0.4113, 0.6039, 0.3285], ["O", 0.4407, 0.8645, 0.7823], ["O", 0.6915, 0.6247, 0.39], ["O", 0.0014, 0.5452, 0.5549], ["Ti", 0.6273, 0.355, 0.146], ["Si", 0.2351, 0.9205, 0.4487], ["O", 0.2608, 0.6197, 0.3184], ["O", 0.8829, 0.2324, 0.6189], ["Si", 0.9379, 0.5279, 0.6782], ["Si", 0.4661, 0.8381, 0.489], ["O", 0.2692, 0.9228, 0.0573], ["Ti", 0.8836, 0.689, 0.8903], ["O", 0.6639, 0.6793, 0.0932], ["N", 0.4182, 0.09, 0.6844], ["O", 0.1979, 0.5357, 0.7603], ["Si", 0.8081, 0.2963, 0.3245], ["Ti", 0.5141, 0.628, 0.6343], ["O", 0.9797, 0.6288, 0.7691], ["O", 0.536, 0.9497, 0.4458], ["O", 0.4556, 0.4454, 0.3618], ["O", 0.7026, 0.8209, 0.252], ["O", 0.1178, 0.7172, 0.1698], ["Ti", 0.1927, 0.174, 0.8707], ["O", 0.6628, 0.0149, 0.0699], ["Ti", 0.2559, 0.5474, 0.6201], ["O", 0.8521, 0.0008, 0.9046], ["Ti", 0.3453, 0.9188, 0.1894], ["O", 0.5445, 0.7655, 0.5793], ["Ti", 0.1363, 0.6654, 0.8267], ["Ti", 0.3469, 0.9632, 0.7012], ["N", 0.3426, 0.8896, 0.5417], ["O", 0.8784, 0.5827, 0.2689], ["O", 0.9541, 0.7543, 0.5711], ["N", 0.7976, 0.5412, 0.6487], ["Ti", 0.0567, 0.1171, 0.1012], ["Ti", 0.7431, 0.5211, 0.4934], ["O", 0.6886, 0.1132, 0.5203], ["O", 0.1772, 0.6726, 0.58], ["O", 0.4536, 0.7399, 0.3883], ["O", 0.5552, 0.2205, 0.8235], ["Ti", 0.1715, 0.9081, 0.932], ["O", 0.8958, 0.3578, 0.2368], ["O", 0.0033, 0.062, 0.4674], ["O", 0.0874, 0.1154, 0.255], ["O", 0.0317, 0.5079, 0.1343], ["O", 0.063, 0.4542, 0.3471], ["O", 0.8061, 0.797, 0.8185], ["N", 0.0575, 0.1933, 0.8057], ["O", 0.7901, 0.2338, 0.8458], ["O", 0.4753, 0.3189, 0.1649], ["Si", 0.6667, 0.2911, 0.8645], ["O", 0.8574, 0.9041, 0.4046], ["O", 0.3834, 0.6541, 0.7186], ["Si", 0.0458, 0.6355, 0.0842], ["Ti", 0.5149, 0.6963, 0.0748], ["Ti", 0.7324, 0.6339, 0.2359], ["N", 0.2463, 0.7753, 0.8575], ["O", 0.2095, 0.4335, 0.5206], ["O", 0.3247, 0.249, 0.8228], ["O", 0.6037, 0.4819, 0.5575], ["O", 0.6567, 0.3221, 0.9999], ["O", 0.8657, 0.9545, 0.1784], ["Si", 0.7894, 0.9233, 0.2898], ["Ti", 0.9045, 0.9153, 0.7907], ["Ti", 0.8202, 0.0363, 0.051], ["Ti", 0.9269, 0.2627, 0.7676], ["O", 0.1162, 0.615, 0.9679], ["O", 0.1208, 0.8852, 0.5167], ["O", 0.031, 0.8261, 0.8511], ["O", 0.6925, 0.2632, 0.2542], ["N", 0.8917, 0.9821, 0.6431], ["O", 0.2231, 0.0587, 0.4223], ["O", 0.1663, 0.1938, 0.0255], ["O", 0.674, 0.4914, 0.1975], ["O", 0.7809, 0.3925, 0.4233], ["Ti", 0.8552, 0.118, 0.5314], ["Si", 0.3851, 0.7471, 0.8282], ["Si", 0.0508, 0.6727, 0.5195], ["Ti", 0.59, 0.0891, 0.4152], ["O", 0.9264, 0.6934, 0.0426], ["O", 0.2278, 0.0132, 0.8289], ["O", 0.9067, 0.1604, 0.0768], ["O", 0.6078, 0.617, 0.7523], ["N", 0.4735, 0.8358, 0.1398], ["O", 0.4565, 0.0294, 0.2316], ["Si", 0.9665, 0.4752, 0.2504], ["Si", 0.4372, 0.2158, 0.7488], ["O", 0.4548, 0.6888, 0.9316], ["O", 0.7874, 0.5697, 0.8802], ["Si", 0.1572, 0.3728, 0.4072], ["O", 0.6621, 0.4069, 0.7892], ["Ti", 0.5855, 0.9445, 0.1828], ["Ti", 0.9633, 0.9056, 0.5241], ["O", 0.4496, 0.3181, 0.6481], ["O", 0.2592, 0.3372, 0.3173], ["O", 0.855, 0.1856, 0.3849], ["O", 0.0609, 0.9847, 0.0218]]}, "structure_after_r2scan": {"lattice_angstrom": [[11.907, 0.16, 0.371], [0.16, 11.872, -0.106], [0.371, -0.106, 10.687]], "sites_fractional": [["O", 0.5221, 0.2218, 0.4151], ["Si", 0.2025, 0.7057, 0.2804], ["O", 0.1194, 0.236, 0.4718], ["N", 0.2585, 0.8358, 0.3024], ["Si", 0.1003, 0.1159, 0.4045], ["O", 0.5405, 0.6363, 0.1976], ["Si", 0.7023, 0.5212, 0.7518], ["O", 0.6728, 0.0609, 0.3219], ["O", 0.4061, 0.5225, 0.5064], ["Ti", 0.4205, 0.2088, 0.2913], ["O", 0.142, 0.6473, 0.4019], ["Ti", 0.5135, 0.3977, 0.4834], ["O", 0.943, 0.4098, 0.777], ["Ti", 0.4347, 0.5853, 0.3192], ["O", 0.4113, 0.863, 0.7936], ["O", 0.7166, 0.647, 0.3694], ["O", 0.0249, 0.5299, 0.5739], ["Ti", 0.6152, 0.3685, 0.164], ["Si", 0.2311, 0.9072, 0.4447], ["O", 0.3065, 0.6137, 0.2421], ["O", 0.8622, 0.2077, 0.6798], ["Si", 0.9301, 0.5187, 0.6899], ["Si", 0.4675, 0.8333, 0.4868], ["O", 0.2709, 0.9402, 0.0435], ["Ti", 0.8452, 0.6702, 0.9342], ["O", 0.6856, 0.71, 0.0385], ["N", 0.4571, 0.0891, 0.638], ["O", 0.1876, 0.5397, 0.7963], ["Si", 0.8068, 0.2815, 0.3146], ["Ti", 0.5137, 0.6315, 0.6077], ["O", 0.9489, 0.6331, 0.7737], ["O", 0.5333, 0.9323, 0.4156], ["O", 0.5129, 0.4414, 0.3056], ["O", 0.717, 0.8872, 0.2048], ["O", 0.1027, 0.7122, 0.182], ["Ti", 0.1936, 0.176, 0.8515], ["O", 0.6424, 0.064, 0.069], ["Ti", 0.2501, 0.546, 0.6468], ["O", 0.8378, 0.0286, 0.9035], ["Ti", 0.3446, 0.9298, 0.1811], ["O", 0.5438, 0.7805, 0.5947], ["Ti", 0.1039, 0.6882, 0.819], ["Ti", 0.3597, 0.9747, 0.6937], ["N", 0.3388, 0.8894, 0.5438], ["O", 0.9104, 0.5173, 0.3735], ["O", 0.9503, 0.7359, 0.5203], ["N", 0.8012, 0.528, 0.6294], ["Ti", 0.0327, 0.1174, 0.095], ["Ti", 0.7698, 0.5227, 0.4545], ["O", 0.6891, 0.0861, 0.5734], ["O", 0.1537, 0.6799, 0.6338], ["O", 0.4495, 0.7136, 0.414], ["O", 0.5387, 0.2244, 0.8283], ["Ti", 0.1688, 0.9138, 0.9205], ["O", 0.9275, 0.3262, 0.2556], ["O", 0.0011, 0.0588, 0.4893], ["O", 0.0754, 0.12, 0.2584], ["O", 0.0245, 0.5062, 0.1549], ["O", 0.1154, 0.4149, 0.3397], ["O", 0.8151, 0.7982, 0.8636], ["N", 0.0685, 0.2073, 0.7792], ["O", 0.7462, 0.2408, 0.9101], ["O", 0.4933, 0.2665, 0.1654], ["Si", 0.6327, 0.308, 0.8753], ["O", 0.8613, 0.93, 0.3779], ["O", 0.3725, 0.6496, 0.7101], ["Si", 0.0075, 0.6367, 0.1219], ["Ti", 0.5347, 0.7261, 0.0577], ["Ti", 0.7177, 0.6372, 0.2005], ["N", 0.2262, 0.7587, 0.8855], ["O", 0.2189, 0.4191, 0.5567], ["O", 0.3239, 0.2381, 0.7849], ["O", 0.6066, 0.5108, 0.5273], ["O", 0.5938, 0.3845, 0.0005], ["O", 0.8599, 0.0581, 0.167], ["Si", 0.789, 0.9858, 0.2732], ["Ti", 0.9001, 0.915, 0.8063], ["Ti", 0.7842, 0.1256, 0.0248], ["Ti", 0.9303, 0.2613, 0.8223], ["O", 0.0164, 0.6557, 0.9725], ["O", 0.1134, 0.8695, 0.5081], ["O", 0.0465, 0.8474, 0.8162], ["O", 0.7297, 0.261, 0.1916], ["N", 0.8767, 0.9539, 0.6444], ["O", 0.2188, 0.0417, 0.4122], ["O", 0.1586, 0.1788, 0.0207], ["O", 0.7163, 0.4925, 0.1731], ["O", 0.7317, 0.3765, 0.3988], ["Ti", 0.8476, 0.1095, 0.561], ["Si", 0.3635, 0.74, 0.835], ["Si", 0.0593, 0.6558, 0.5271], ["Ti", 0.5748, 0.0786, 0.4843], ["O", 0.8721, 0.6711, 0.1346], ["O", 0.2287, 0.0172, 0.7984], ["O", 0.9308, 0.2049, 0.0058], ["O", 0.5944, 0.607, 0.7411], ["N", 0.4852, 0.8636, 0.1314], ["O", 0.4221, 0.0563, 0.2399], ["Si", 0.9957, 0.4388, 0.2834], ["Si", 0.449, 0.2178, 0.7192], ["O", 0.4392, 0.6865, 0.9399], ["O", 0.7639, 0.5549, 0.8791], ["Si", 0.1901, 0.3455, 0.4345], ["O", 0.6606, 0.3937, 0.7634], ["Ti", 0.5883, 0.9765, 0.1907], ["Ti", 0.956, 0.8931, 0.5038], ["O", 0.4742, 0.3253, 0.6266], ["O", 0.3072, 0.304, 0.358], ["O", 0.8351, 0.1806, 0.4053], ["O", 0.051, 0.9777, 0.0172]]}, "run_times": ["r²SCAN and HSE06 on the channel's crystal in our DFT code (8 atoms): 8 s on 16 vCPUs (Intel Xeon).", "melt, quench and vibrations of the glass with PET-MAD, 6 runs (110 atoms): 905 to 2,408 s each on 4 vCPUs (AMD EPYC, Intel Xeon).", "r²SCAN relaxation of the glass in our DFT code, 6 runs (110 atoms): 207 to 624 s each on 16 vCPUs (AMD EPYC, Intel Xeon).", "levels of the glass in our DFT code, once with HSE06 and twice with dielectric-dependent PBE0, 6 runs (110 atoms): 294 to 1,551 s each on 16 vCPUs (AMD EPYC, Intel Xeon).", "melt and quench of the insulator on the channel with PET-MAD, 10 runs (281 atoms): 583 to 1,686 s each on 16 vCPUs (AMD EPYC, Intel Xeon).", "r²SCAN relaxation of the stack in our DFT code, 10 runs (377 atoms): 145 to 398 s each on 16 vCPUs (AMD EPYC, Intel Xeon)."]}